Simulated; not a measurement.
{"formula": "La3AgAu2", "space_group": "P4/mmm", "property": "optical response and colour of a metal", "method": {"name": "r²SCAN", "program": "dft", "known_error": "In our tests on 21 metals, its reflectance near 633 nm missed the measured one by 4 percentage points in the median, but by 19 to 28 in copper, TiN and AuAl₂, and in an earlier test by 38 in VN."}, "notes": ["The spectrum is that of independent particles, without local fields or spin–orbit coupling. The free electrons' damping isn't calculated, but taken as 0.1 eV. The transitions between bands are smeared by 0.1 eV, and their lifetimes, which would smooth peaks and dips, are left out.", "A reflectance is a flat surface's at normal incidence, and the colour is that of its mirror reflection in daylight. They and ε are means over polarisations. The film is free-standing and has that mean ε, and the sunlight is AM1.5G. The sphere is far smaller than the wavelength, and a value for a range is a mean over photon energy. The dip is the lowest clear local minimum from 390 to 750 nm, and its place is only rough.", "r²SCAN puts the filled d bands of Au too high, so any transitions from them begin too low, in a true metal by some tenths of an eV. r²SCAN misplaces the f levels of La, so the transitions from or to them are unreliable.", "The lowest plasmon is taken as the first energy at which ε₁ rises through zero with an ε₂ under 2, or under 5 if that zero is sharp. The strongest peak of energy loss can lie far higher. Over 8 eV ε₁ often grazes zero, so the plasmon can be many eV wide, and another zero could have counted. Its energy hasn't been tested against measurement."], "structure": {"cell": {"a": 3.796, "c": 11.307}, "sites": [["La", "1a", 0, 0, 0], ["La", "2g", 0, 0, 0.327], ["Ag", "1d", 0.5, 0.5, 0.5], ["Au", "2h", 0.5, 0.5, 0.1684]], "relaxed_in": "r²SCAN", "starting_structure": "a calculated one from the Alexandria database"}, "values": {"unscreened_plasma_energy_of_free_electrons_eV": 5.02, "least_unscreened_plasma_energy_over_polarisations_eV": 4.64, "polarisation_of_plasmon_and_onset": "across c", "lowest_plasmon_eV": 10.49, "interband_onset_eV": null, "reflectance_percent": {"450 nm": 48, "550 nm": 66, "633 nm": 55, "650 nm": 54}, "permittivity_at_633_nm": {"ε1": -3.4, "ε2": 17}, "dip_in_reflectance": {"wavelength_nm": 670, "reflectance_percent": 54}, "interband_ε2": {"0.5 eV": 36, "0.75 eV": 28, "1 eV": 23, "1.25 eV": 19, "1.5 eV": 15, "2 eV": 17, "3 eV": 4.8, "5 eV": 9.1}, "plasmonic_quality_−ε1/ε2_at_633_nm": 0.21, "colour_CIELAB": {"L*": 83, "a*": -9, "b*": 13, "C*": 16}, "sunlight_absorbed_by_an_opaque_piece_percent": 39, "daylight_through_a_10_nm_film_percent": 33, "width_of_hyperbolic_range_eV": 0.0, "absorption_of_a_small_sphere_in_water_um2_per_um3": {"400 to 700 nm": 32, "700 to 1350 nm": 7.3}, "mean_interband_ε2_from_800_to_2500_nm": 23}, "ground_state": {"method": "r²SCAN", "program": "dft", "energy_above_hull_meV_per_atom": 44, "magnetic_order": "none"}, "notes_on_the_results": {"notes": ["The free electrons' plasma energy is 5.02 eV (5.2 across c and 4.6 along c). The plasmon is given for light polarised across c, where the crystal conducts best. That polarisation's ε₁ first rises through zero at 3.15 eV, but with an ε₂ of 4.7 that is too damped to count as a plasmon. With such a loss a zero counts only if its width is under a fifth of its energy, and this one's width is 1.51 eV. The lowest zero that is sharp, or has little loss, is the plasmon at 10.49 eV.", "Up to 8 eV, the mean ε₂ of the transitions between bands has a local peak of 10 at 4.9 eV. For light polarised across c, the ε₂ of the transitions between bands is already over 1 at 0.3 eV, the lowest energy that is looked at, so no onset is given. A clear window, in which it stays under 1 just above the plasmon, is looked for only where the plasmon lies under 5 eV.", "Between 0.5 and 5 eV, a small sphere of it in water absorbs with its most prominent peak at 2.96 eV, where its cross-section for each volume is 56 μm² per μm³ and ε is −1.7 + 4.9i. The sphere's plasmon needs ε₁ near −3.5 and a small ε₂.", "From 5.61 eV to 5.72 eV, ε₁ is negative for one polarisation and positive for another, and that is the widest of several such stretches. But to count as hyperbolic it has to be larger in size than ε₂ in both, and no such range is 0.05 eV wide. Within that stretch it comes nearest at 5.68 eV, where ε is 0.04 + 7.3i across c and −0.47 + 7.0i along c."]}, "run_times": {"this_property": ["r²SCAN single point with independent-particle optics (6 atoms, 384 k-points, 192-point k-mesh for the optics, 129 bands, k·p interpolation between the k-points): 71 s on 4 vCPUs (AMD EPYC)."]}}